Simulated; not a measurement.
{"capacitor": "A film of wurtzite Al₀.₇₅Y₀.₂₅N (0001), 8 cation planes thick, at the polar bulk's lattice, between Mo(110) electrodes", "model": "It's a periodic stack at 0 K, which starts as one domain with abrupt, coherent interfaces, though the search may move their outermost anions. One slab of the electrode joins the film's top to the next image's bottom, which shorts the capacitor. The cell's area is 74.5 Å², each plane has 8 of the film's cations, and the electrodes are strained onto it. The alloy is one ordered arrangement, with the same composition in every layer, and its rarer cations in zigzag chains of neighbours across the film, so its gap can differ from a random alloy's. Unless a change is named, the film starts stoichiometric, in whole bilayers. Polarisation is counted from the flat, layered form's, so it points to the metal-polar face.", "method": "Plane-wave PAW DFT in VASP 6.6.1 at 520 eV, with 2 irreducible k-points, Gaussian smearing of 0.15 eV and no spin. For each face the learned potential PET-MAD proposed structures, from a basin-hopping search of the registry and the outermost atoms' places, at one orientation of the electrode. Where it found several low ones, they were ranked by three DFT steps each, in a film of 6 cation planes whose middle was held as in the bulk. The whole stack's atoms and its third cell vector were then relaxed in r²SCAN+rVV10, with PET-MAD proposing the steps. Every other method is a single point on that structure. A barrier is the distance from the Fermi level to the film's band edge, extrapolated to its outermost cations along the straight line of the electrostatic potential at its middle's atoms, whose slope is the field. In a polar (001) fluorite that line is fitted with a tail from each face, which falls to 31% a plane, so its field is the one that the middle would have without the faces' distortions. r²SCAN+rVV10's edges are those of a crystal that repeats the film's middle, on a Γ-centred mesh and without spin–orbit coupling. Each other method's edges are those, moved by its difference from r²SCAN+rVV10 in the bulk. r²SCAN+rVV10, PBEsol, LDA and RPBE, whose gaps are too small, are each self-consistent in the whole stack, as is TASK, whose gap is wider. The values with HSE06's edges keep r²SCAN+rVV10's potential and Fermi level in the stack. The polarisation is the Berry phase of the crystal that repeats the middle, and the displacement field adds the electrons' response to the film's field, by PBEsol's optical permittivity. A layer's offset is null where it lacks a fifth or more of the bulk's anions. A contact is a pair within 1.2 times the sum of its covalent radii, and isn't a bond where anions lie between two metals.", "known_errors": "These ideal interfaces miss our marks against measured ones, which are rough, oxidised and full of defects. Our 52 barriers with HSE06's edges are a mean of 0.6 eV (28%) off, counting three that we couldn't calculate as wholly wrong, and their changes between electrodes 0.47 eV (94%), with 71% of signs right. In GaN the Fermi level always came out too near the valence band, by up to 1.2 eV. In our own tests, HSE06 in the whole stack differed from its edges alone by a mean of 0.15 eV, and by up to 0.7 (25%). An electrode twice as thick moved two stacks' barriers by up to 0.07 eV (3%), and Quantum ESPRESSO matched VASP's PBEsol barriers to a mean of 0.01 eV (under 1%). The barriers' changes on switching also miss our mark. Eight are a mean of 0.7 eV (130%) from measured ones, which is worse than guessing no change. SrRuO₃'s screening length on BaTiO₃ is 2.1 and 3.4 times two measured ones. An electrode twice as thick moved two stacks' changes by 0.05 eV (14 and 10%). Faces of nearly the same energy can have very different barriers, and the search can miss a lower one. Between HfO₂, Hf₀.₅Zr₀.₅O₂ and ZrO₂ on one electrode, beyond the usual shift between those films, 30% of the barriers differed by over 0.25 eV (14% of their mean), and the worst by 2.5 eV, which can reverse the change on switching. So such a difference may come from the face that was found, and not from the film or electrode.", "numerical_checks": "The relaxation took 5 DFT points, and left a largest force of 0.025 eV/Å. A single point with spin ended with no moment over 0.05 µB. A finer k-mesh moves PBEsol's barriers by up to 0.023 eV (0.8% of its gap), and the voltage across the film from 0.678 to 0.676 V (by 0%).", "doubts": ["The electrode is strained by up to 5.1%.", "Some of these results are doubtful; see the notes after them."], "the_film's_bulk": {"lattice": "stress-free", "atoms_in_its_cell": 16, "that_cell's_r²SCAN+rVV10_edges_A": [6.498, 6.688, 5.12], "angles_deg": [90.0, 90.0, 121.0], "gaps_eV": {"r²SCAN+rVV10": 3.31, "PBEsol": 2.75, "LDA": 2.81, "RPBE": 2.88, "TASK": 4.33, "HSE06": 4.06}, "the_polar_phase's_r²SCAN+rVV10_polarisation_across_the_film_uC_per_cm2": 114.9, "its_PBEsol_optical_permittivity": 5.39}, "the_electrodes": {"crystal": "bcc Mo", "face": "Mo(110)", "r²SCAN+rVV10_bulk_a_b_c_A": [3.14, 3.14, 3.14], "principal_strains_to_fit_the_film_percent": [2.3, -5.1], "atomic_planes": 5, "atoms_in_its_first_plane": {"Mo": 11}}, "on_switching": {"about": "The downward state is the upward one inverted. Each polarity has its own lowest interfaces, so these include any change in their bonding or registry, which a real electrode may not follow. The effective screening length is ε₀ times the barrier's change over the displacement field's, and is negative where that bonding outweighs the imperfect screening.", "either_electrode": {"electron_barrier_with_the_polarisation_pointing_away_less_towards_it_eV": {"r²SCAN+rVV10": -0.73, "PBEsol": -0.68, "LDA": -0.67, "RPBE": -0.7, "TASK": -0.77, "the_methods_agree_in_sign": "yes", "PBEsol_on_a_finer_k-mesh": -0.68}, "r²SCAN+rVV10_effective_screening_length_A": -0.027}}, "polarised_upwards": {"outcome": "It stays polar, with 103% of the bulk's polarisation across its middle.", "between_the_outermost_cation_planes_A": 18.04, "barriers_at_the_bottom_and_top_eV": {"HSE06's edges on r²SCAN+rVV10's line-up": {"for_electrons": [0.95, 1.69], "for_holes": [3.09, 2.36]}, "r²SCAN+rVV10": {"for_electrons": [0.86, 1.59], "for_holes": [2.44, 1.7]}, "PBEsol": {"for_electrons": [0.56, 1.24], "for_holes": [2.17, 1.5]}, "LDA": {"for_electrons": [0.62, 1.29], "for_holes": [2.17, 1.5]}, "RPBE": {"for_electrons": [0.64, 1.33], "for_holes": [2.22, 1.53]}, "TASK": {"for_electrons": [1.53, 2.31], "for_holes": [2.78, 2.01]}, "PBEsol_on_a_finer_k-mesh": {"for_electrons": [0.58, 1.26], "for_holes": [2.15, 1.48]}}, "upward_field_in_the_film_MV_per_cm": {"r²SCAN+rVV10": 4.1, "PBEsol": 3.8, "LDA": 3.7, "RPBE": 3.9, "TASK": 4.3}, "r²SCAN+rVV10_in_the_middle": {"upward_polarisation_of_its_structure_at_no_field_uC_per_cm2": 118.1, "upward_displacement_field_uC_per_cm2": 120.0, "strain_across_the_film_percent": 0.2}, "r²SCAN+rVV10_cation_planes_from_the_bottom": {"height_A": [0.0, 2.58, 5.15, 7.71, 10.28, 12.85, 15.46, 18.04], "cations'_offset_above_their_layer's_anions_A": [0.6, 0.59, 0.59, 0.59, 0.59, 0.6, 0.61, 0.44], "that_offset_in_the_bulk_A": [0.57, 0.57, 0.57, 0.57, 0.57, 0.57, 0.57, 0.57], "states_at_the_Fermi_level_per_eV_and_cation": [0.044, 0.0031, 0.00053, 7.7e-05, 0.00012, 0.0013, 0.023, 0.086], "cations'_mean_Bader_charge_e": [2.25, 2.27, 2.28, 2.27, 2.28, 2.28, 2.27, 1.86]}, "r²SCAN+rVV10_interfaces": {"bottom": {"outermost_cations_to_the_electrode's_first_plane_A": 2.62, "that_plane's_buckling_A": 0.52, "outermost_non-metals'_heights_beyond_those_cations_A": {"N": [0.21, 0.46, 0.54, 0.6, 0.62, 0.7, 0.77, 0.86]}, "contacts_from_the_film_to_the_electrode": [{"pair": "N–Mo", "per_nm2": 20.1, "shortest_and_mean_A": [2.05, 2.34]}, {"pair": "Al–Mo", "per_nm2": 18.8, "shortest_and_mean_A": [2.74, 3.0]}, {"pair": "Y–Mo", "per_nm2": 12.1, "shortest_and_mean_A": [2.95, 3.43]}], "Bader_charge_of_the_electrode's_nearer_half_e_per_nm2": 3.44, "outermost_non-metals'_mean_Bader_charges_e": {"N": -2.04}, "search": "PET-MAD relaxed 192 structures, and DFT tried 2. In J/m² over the chosen one they had 0.00, 0.22 in r²SCAN+rVV10, roughly, and 0.00, 0.29 on PET-MAD."}, "top": {"outermost_cations_to_the_electrode's_first_plane_A": 2.59, "that_plane's_buckling_A": 0.53, "outermost_non-metals'_heights_beyond_those_cations_A": {"N": [-0.9, -0.84, -0.83, -0.79, -0.77, -0.76, 0.03, 1.35]}, "contacts_from_the_film_to_the_electrode": [{"pair": "N–Mo", "per_nm2": 5.4, "shortest_and_mean_A": [2.11, 2.17]}, {"pair": "Al–Mo", "per_nm2": 17.4, "shortest_and_mean_A": [2.7, 2.9]}, {"pair": "Y–Mo", "per_nm2": 13.4, "shortest_and_mean_A": [2.91, 3.5]}], "the_film_is_reconstructed_here": "Its last bilayer has flipped over, with N outside its cations.", "this_face_has_reacted": "The electrode took 1 of the film's N in each cell, against 8 of its cations in a plane.", "Bader_charge_of_the_electrode's_nearer_half_e_per_nm2": -1.89, "outermost_non-metals'_mean_Bader_charges_e": {"N": -2.21}, "search": "PET-MAD relaxed 192 structures, and DFT tried 4. In J/m² over the chosen one they had 0.00, 0.08, 0.23, 0.07 in r²SCAN+rVV10, roughly, and 0.00, 0.03, 0.07, 0.11 on PET-MAD."}}, "r²SCAN+rVV10_structure": {"formula": "Y16N64Al48Mo55", "cell_A": [[6.498, 0.0, 0.0], [-0.384, 11.469, 0.0], [-2.643, -5.08, 32.263]], "only_these_atoms_are_printed": "those from 0.7 Å inside the outermost cations' planes to 3.7 Å outside", "atoms_x_y_z_A": "Mo 0.75 2.98 -2.78; Mo 2.65 4.80 -2.77; Mo 5.55 0.85 -2.75; Mo 0.30 6.07 -2.74; Mo 1.13 11.44 -2.69; Mo 3.58 10.12 -2.63; Mo 5.00 3.97 -2.61; Mo 1.99 7.98 -2.55; Mo 4.44 7.00 -2.52; Mo 6.01 9.28 -2.51; Mo 3.21 1.85 -2.26; N 3.30 3.62 -0.86; N 1.13 6.90 -0.77; N 4.66 1.11 -0.70; N -0.07 3.77 -0.62; N 1.86 1.01 -0.60; N 2.89 9.54 -0.54; N 6.17 9.36 -0.46; N 4.64 6.79 -0.21; Al 1.60 2.85 -0.11; Al 6.22 5.76 -0.08; Al 2.91 11.41 -0.01; Al 4.86 2.85 0.01; Y 6.46 0.01 0.02; Y 2.79 5.66 0.05; Al 4.52 8.63 0.05; Al 1.27 8.62 0.07; Y 1.89 1.13 17.91; Al 3.08 9.70 17.91; Al 0.24 3.98 17.92; Al 3.53 3.62 18.01; Y 4.79 6.80 18.04; N -0.38 11.40 18.07; Al 4.99 1.08 18.14; Al -0.20 9.50 18.19; Al 1.28 7.16 18.23; N 3.21 2.34 19.40; Mo 6.06 11.41 20.33; Mo 0.26 8.20 20.57; Mo 5.86 3.12 20.59; Mo 2.67 7.21 20.60; Mo 4.35 9.27 20.62; Mo 0.99 5.12 20.65; Mo 3.39 4.14 20.66; Mo 2.00 10.27 20.67; Mo 4.10 0.95 20.71; Mo 1.62 2.03 20.76; Mo 5.08 6.13 20.86"}}, "notes_on_the_results": {"doubts": ["In this stack, the top face reacted in the search and isn't abrupt, as the electrode took 1 of the film's N in each cell, against 8 of its cations in a plane."]}, "run_times": ["r²SCAN+rVV10 relaxation of the film's bulk crystal in VASP (16 atoms): 2,706 s on 32 vCPUs (AMD EPYC).", "r²SCAN+rVV10, PBEsol, LDA, RPBE, TASK band edges of the film's bulk crystal in VASP (16 atoms): 97 s on 32 vCPUs (AMD EPYC).", "HSE06 band edges of the film's bulk crystal in VASP (16 atoms): 1,604 s on 32 vCPUs (AMD EPYC).", "r²SCAN+rVV10 Berry phases and PBEsol optical permittivity of the film's bulk crystal in VASP (16 atoms): 732 s on 32 vCPUs (AMD EPYC).", "r²SCAN+rVV10 relaxation of an electrode's bulk crystal in VASP (2 atoms): 164 s on 16 vCPUs (AMD EPYC).", "search for an interface's structure with the learned potential PET-MAD, 2 runs (119 atoms): 514 to 640 s each on 32 vCPUs (AMD EPYC).", "first relaxation of a capacitor with the learned potential PET-MAD, 6 runs (151 to 183 atoms): 17 to 28 s each on 8 vCPUs (AMD EPYC).", "r²SCAN+rVV10 relaxation of a capacitor in VASP, with steps from PET-MAD, 6 runs (151 to 183 atoms): 1,011 to 2,708 s each on 32 vCPUs (AMD EPYC, Intel Xeon).", "r²SCAN+rVV10 single point of a capacitor in VASP, with Bader charges by critic2 (183 atoms): 724 s on 32 vCPUs (AMD EPYC).", "PBEsol, LDA, RPBE single points of a capacitor in VASP (183 atoms): 740 s on 32 vCPUs (Intel Xeon).", "PBEsol single point of a capacitor in VASP (183 atoms): 577 s on 32 vCPUs (Intel Xeon).", "r²SCAN+rVV10 single point of a capacitor with spin in VASP (183 atoms): 1,415 s on 32 vCPUs (AMD EPYC).", "TASK single point of a capacitor in VASP (183 atoms): 1,093 s on 32 vCPUs (AMD EPYC).", "r²SCAN+rVV10 band edges and Berry phase of a crystal that repeats the film's middle in VASP (16 atoms): 94 s on 32 vCPUs (Intel Xeon)."]}